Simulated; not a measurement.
{"formula": "BiAsTeSe2", "space_group": "R3m", "property": "Seebeck coefficient against doping and temperature", "of": {"carriers": "electrons"}, "method": {"name": "Boltzmann equation at a constant relaxation time, on HSE06's bands with spin–orbit coupling, as our own script fitted them to its levels and r²SCAN's", "program": "The DFT code and BoltzTraP2 26.3.1", "known_error": "In our tests on five undoped semimetals at 300 K, it had the wrong sign in two, and missed the measured coefficients by 8 to 79 μV/K, while it gave another, Fe₂VAl, a false gap of about 1 eV. In later tests with the DFT code on ScAs and WSi₂, whose bands overlap by over 1 eV, it had the right signs, and missed their small coefficients by up to 7 μV/K. In our tests on 16 doped crystals with gaps under 1 eV in r²SCAN, it missed 66 measured coefficients by 20 μV/K in the median, and nine in ten by under 70. Our checks add no k-points between the lines that a note describes, so a value can occasionally be off by several times what they show, above all where many bands cross near an edge, as in a supercell."}, "notes": ["The undoped values hang on the gap, and the coefficient above all on the assumption that electrons and holes have the same relaxation time. At 300 K they hold only for a perfect crystal, since a real one's defects can outnumber so few carriers.", "Each mass is that of one parabolic band with as many electrons and the same conductivity or Seebeck coefficient. Those are of the electrons alone, and count the undoped crystal's own among them.", "The values without an axis are for grains of all orientations side by side.", "While one sign of carrier conducts, the coefficient depends on how the relaxation time changes with energy, and not on its length. The second set of values has scattering in proportion to the density of states, which in doped crystals missed measurements by more, nearly always falling short, and sometimes had the wrong sign.", "Doping only moves the Fermi level in the static crystal's bands, which is crude at 10²¹ per cm³. Phonon drag and polarons are left out, and whether the crystal can be so doped or so heated isn't calculated.", "The remaining notes are on the crystal's structure and ground state.", "The ground state's two gaps alone don't show whether spin–orbit coupling has inverted the bands.", "Without spin–orbit coupling, the gap in r²SCAN+rVV10 of a compound of Pb, Bi or Po can be far wider than the real one, as it is in PbTe and Bi₂Te₃.", "With spin–orbit coupling a gap in r²SCAN+rVV10 is usually too narrow, unless the bands are inverted, so it needn't be nearer the real one than the gap without."], "caution": "Some of these results are doubtful; see the notes after them.", "values": {"net_doping_per_cm3": [1e+18, 1e+19, 1e+20, 1e+21], "seebeck_coefficient_microvolt_per_K": {"300 K": [-215, -85, -52, null], "600 K": [-219, -172, -92, null], "900 K": [-88, -189, -133, null]}, "seebeck_coefficient_with_scattering_by_density_of_states_microvolt_per_K": {"300 K": [-149, -24, 6, null], "600 K": [-200, -72, -1, null], "900 K": [-151, -110, -18, null]}, "seebeck_coefficient_by_axis_microvolt_per_K": {"a": {"300 K": [-217, -87, -52, null], "600 K": [-238, -173, -92, null], "900 K": [-120, -199, -130, null]}, "c": {"300 K": [-196, -70, -52, null], "600 K": [-56, -149, -98, null], "900 K": [149, -81, -164, null]}}, "conductivity_over_relaxation_time_1e18_per_ohm_m_s": {"300 K": [0.27, 2.1, 12, null], "600 K": [0.32, 1.8, 11, null], "900 K": [1.1, 1.8, 10, null]}, "conductivity_over_relaxation_time_by_axis_1e18_per_ohm_m_s": {"a": {"300 K": [0.37, 2.9, 17, null], "600 K": [0.43, 2.5, 16, null], "900 K": [1.4, 2.5, 14, null]}, "c": {"300 K": [0.08, 0.5, 2.3, null], "600 K": [0.097, 0.42, 2.2, null], "900 K": [0.4, 0.47, 2.2, null]}}, "undoped_seebeck_coefficient_microvolt_per_K": {"300 K": -224, "600 K": -103, "900 K": -62}, "undoped_seebeck_coefficient_with_scattering_by_density_of_states_microvolt_per_K": {"300 K": -373, "600 K": -222, "900 K": -154}, "undoped_seebeck_coefficient_by_axis_microvolt_per_K": {"a": {"300 K": -282, "600 K": -143, "900 K": -98}, "c": {"300 K": 87, "600 K": 160, "900 K": 181}}, "undoped_conductivity_over_relaxation_time_1e18_per_ohm_m_s": {"300 K": 0.0057, "600 K": 0.22, "900 K": 1.1}, "undoped_conductivity_over_relaxation_time_by_axis_1e18_per_ohm_m_s": {"a": {"300 K": 0.0072, "600 K": 0.28, "900 K": 1.4}, "c": {"300 K": 0.0027, "600 K": 0.087, "900 K": 0.41}}, "undoped_carriers_of_each_sign_per_cm3": {"300 K": 1.5e+16, "600 K": 7.4e+17, "900 K": 4.8e+18}, "fermi_level_above_the_conduction_band_bottom_eV": {"300 K": [0.01, 0.12, 0.33, null], "600 K": [-0.04, 0.09, 0.31, null], "900 K": [-0.03, 0.04, 0.27, null]}, "conductivity_mass_in_electron_masses": {"300 K": [0.1, 0.13, 0.24, null], "600 K": [0.13, 0.16, 0.25, null], "900 K": [0.18, 0.19, 0.27, null]}, "seebeck_mass_in_electron_masses": {"300 K": [0.11, 0.14, 0.38, null], "600 K": [0.15, 0.18, 0.35, null], "900 K": [0.22, 0.23, 0.37, null]}, "highest_power_factor_over_relaxation_time_1e10_W_per_m_K2_s": {"300 K": 3.2, "600 K": 9.5, "900 K": 25}, "doping_at_that_power_factor_per_cm3": {"300 K": 9e+19, "600 K": 1e+20, "900 K": 4e+20}, "seebeck_coefficient_at_that_power_factor_microvolt_per_K": {"300 K": -54, "600 K": -89, "900 K": -92}, "with_a_coefficient_of_at_least_100_microvolt_per_K": {"highest_power_factor_over_relaxation_time_1e10_W_per_m_K2_s": {"300 K": 1.5, "600 K": 9.2, "900 K": 21}, "doping_at_that_power_factor_per_cm3": {"300 K": 6e+18, "600 K": 8e+19, "900 K": 3e+20}, "seebeck_coefficient_at_that_power_factor_microvolt_per_K": {"300 K": -105, "600 K": -101, "900 K": -100}}, "gap_of_these_bands_eV": 0.24}, "structure": {"cell": {"a": 4.049, "c": 29.335}, "sites": [["Bi", "3a", 0, 0, 0], ["As", "3a", 0, 0, 0.21], ["Te", "3a", 0, 0, 0.8235], ["Se", "3a", 0, 0, 0.3888], ["Se", "3a", 0, 0, 0.601]], "relaxed_in": "r²SCAN+rVV10", "starting_structure": "a calculated one, made by putting other elements into a structure from the Materials Project or the Crystallography Open Database and relaxing it with the learned potential PET-OMat"}, "ground_state": {"method": "r²SCAN+rVV10", "program": "dft", "energy_above_hull_meV_per_atom": 10, "magnetic_order": "none"}, "notes_on_the_results": {"notes": ["The bands are r²SCAN's, corrected by a fit to HSE06's own levels at 40 k-points. Near the edges the fit misses a point that is left out of it by about 2 meV, on average.", "The bands have a gap of 0.24 eV, against a gap of 0.11 eV in r²SCAN with spin–orbit coupling.", "Within 0.3 eV of their bottom, the conduction bands have minima at Γ (one valley).", "The sums count the calculated bands' states within 1.2 eV of the band edges, with BoltzTraP2's limit on the Fermi function's argument (fd._FD_XMAX) set to 60. For the second set, our script finds the mean squared velocity at each energy in bins of 0.005 meV, on up to eight randomly shifted k-meshes.", "BoltzTraP2 interpolated the bands from 1,380 k-points that symmetry leaves distinct, and misses further points near the edges by about 1 meV. The crystal's lattice planes lie up to 9.8 Å apart, so each k-point near a band edge was put on a line of 16 across the zone, at right angles to those planes. As a check, the sums were repeated with lines of half as many, and with a Fourier series that is smoother from one line to the next, and on a coarser mesh of the interpolated bands, each time with other random shifts. That changes the given tables of Seebeck coefficients and conductivities by 4% or less, with a coefficient's size taken as at least 86 μV/K and at most 500.", "The undoped crystal's own electrons and holes change the coefficient by 10 μV/K or more up to 10¹⁸ per cm³ at 600 K and up to 10¹⁹ at 900 K, and the second set's often at heavier doping and lower temperature too. Those values hang on the gap, and on giving electrons and holes the same relaxation time.", "A null Seebeck coefficient at one doping is where the Fermi level would lie over 0.5 eV beyond the gap, which wasn't calculated.", "The highest power factor is sought among the dopings of 10¹⁷ to 10²¹ per cm³ that give the coefficient the carriers' own sign, and leave the Fermi level within 0.5 eV of the gap. At 900 K it is still rising at one of those limits. At 300, 600 and 900 K its coefficient is under 100 μV/K in size, so the carriers' own conduction of heat would leave a poor thermoelectric."]}, "run_times": {"this_property": ["r²SCAN single point, 2 runs (5 atoms): 9 s (100 k-points) and 13 s (338 k-points) on 4 vCPUs (AMD EPYC).", "r²SCAN single point with band energies, 2 runs (5 atoms, 200 k-points): 9 s (bands at 3 k-points) and 23 s (bands at 104 k-points) on 4 vCPUs (AMD EPYC).", "r²SCAN+SOC single point with band energies, 3 runs (5 atoms, 144 k-points): from 13 s (bands at 42 k-points) to 24 s (bands at 161 k-points) on 16 vCPUs (AMD EPYC), summing to 59 s.", "r²SCAN+SOC single point with band energies, 5 runs (5 atoms, 144 k-points): from 15 s (bands at 8 k-points) to 18 s (bands at 11 k-points) on 4 vCPUs (AMD EPYC), summing to 83 s.", "Gaussian-process model of a hybrid's correction to the bands, 3 runs: 1 s each on 4 vCPUs (AMD EPYC), summing to 3 s.", "HSE06+SOC single point with band energies, 2 runs (5 atoms, 49 k-points, light settings): 1.7 min (bands at 14 k-points) and 2.5 min (bands at 18 k-points) on 16 vCPUs (AMD EPYC).", "r²SCAN+SOC single point with band energies, 7 runs (5 atoms, 144 k-points): from 23 s (bands at 157 k-points) to 29 s (bands at 156 k-points) on 16 vCPUs (Intel Xeon), summing to 3.2 min.", "BoltzTraP2, band interpolation and Boltzmann transport, 4 runs (5 atoms, 10 bands): from 47 s (744 irreducible k-points) to 1.8 min (1,380 irreducible k-points) on 4 vCPUs (AMD EPYC), summing to 5.0 min.", "BoltzTraP2, band interpolation and search for valleys (5 atoms, 10 bands, 288 irreducible k-points): 14 s on 4 vCPUs (AMD EPYC).", "Together these used 2.7 vCPU-hours."]}}